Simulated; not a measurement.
{"series": "Crystals of M(tmeda)(hfac)2 (tmeda is CN(C)CCN(C)C; hfac is FC(F)(F)C(=O)C=C([O-])C(F)(F)F)", "what_changes": "the metal M, or the crystal's form", "about": "These values are gathered from the members' own records, and the series may have further members that aren't given here. A pair of members is compared in the methods that have both. The methods disagree on it if two put it in opposite orders, each by more than any stated margin, and it's otherwise too close to tell if one is within that margin. Signs are counted likewise. A percentage is null where the mean size is within the margin. Agreement between methods doesn't show that they're right.", "quantities": [{"quantity": "the static energy of sublimation, in kJ/mol", "methods_and_checks": ["Plane-wave PAW DFT in VASP 6.6.1, at 520 eV, without spin–orbit coupling. rev-vdW-DF2 relaxed the crystal, with its cell and in its starting symmetry unless a mode at Γ proved clearly unstable, and the free molecule. r²SCAN-D4, r²SCAN+rVV10 and, in all but the dearest crystals, PBE0-D4 are single points on those structures. The compound is taken to stay this crystal and to evaporate whole: melting, other crystal forms, the loss of a ligand and decomposition weren't calculated, so a value doesn't show that it can be sublimed. In a check against measurements, rev-vdW-DF2 met our marks for enthalpies and temperatures, but missed our mark for changes between like compounds. They're mostly halides, carbonyls, cyclopentadienyls and β-diketonates, with no amide or alkoxide. Some vibrations, single points and gases' shapes were redone after its first scores. On 69 measured crystals the enthalpy's mean error was 13% in rev-vdW-DF2, 13% in r²SCAN-D4, 19% in r²SCAN+rVV10 and 11% in PBE0-D4, with biases of +8%, +3%, +17% and +3%. Part of that is the measurements', as two of one compound differ by 13% on average, in the 39 that have several. In rev-vdW-DF2 the change between 92 like pairs was off by 14 kJ/mol (81% of its mean size), with the right sign in 40 of the 53 changes of 10 kJ/mol or more. On 29, the kelvins at which a measured pressure is reached were off by 8%, 12%, 8% and 12%, in that order of methods, and the pressures by a mean 1.0, 1.6, 1.0 and 1.7 powers of ten. For the 16 metal-organics, hypothetical packings included, log10 of the calculated pressure over the measured one averaged +1.2, +1.9, +0.1 and +2.4, and 9 M(acac)3's entropies of sublimation were 12 to 20% too high, which r²SCAN+rVV10's high enthalpies offset. Hypothetical packings were off by 24% in 25 enthalpies and 15% in 6 temperatures, in rev-vdW-DF2. The worst temperature, ZrBr4's, was off by -44%."], "members": [{"member": "Mg(tmeda)(hfac)2 in C2/c, COD 4000640", "note": "Free Mg(tmeda)(hfac)2 has 1 mode under 15 cm⁻¹ in size. Unless it's only a group's turning, such a mode swings too far in the harmonic model, and each may overstate the pressure two to four times.", "rev-vdW-DF2": 121.9, "r²SCAN-D4": 115.0, "r²SCAN+rVV10": 140.6, "PBE0-D4": 100.4}, {"member": "Fe(tmeda)(hfac)2 in C2/c, COD 2007665", "note": "Free Fe(tmeda)(hfac)2 has 2 modes under 15 cm⁻¹ in size. Unless it's only a group's turning, such a mode swings too far in the harmonic model, and each may overstate the pressure two to four times.", "rev-vdW-DF2": 125.3, "r²SCAN-D4": 120.6, "r²SCAN+rVV10": 146.6, "PBE0-D4": 103.2}, {"member": "Fe(tmeda)(hfac)2 in P2_1/c, COD 7017701", "rev-vdW-DF2": 131.7, "r²SCAN-D4": 124.4, "r²SCAN+rVV10": 153.1, "PBE0-D4": 104.9}, {"member": "Co(tmeda)(hfac)2 in P2_1/c, COD 4301073", "rev-vdW-DF2": 130.6, "r²SCAN-D4": 122.9, "r²SCAN+rVV10": 152.4, "PBE0-D4": 104.4}, {"member": "Cu(tmeda)(hfac)2 in Fdd2, COD 7201054", "note": "The crystal has no energy in PBE0-D4, whose run failed. Free Cu(tmeda)(hfac)2 has 2 modes under 15 cm⁻¹ in size. Unless it's only a group's turning, such a mode swings too far in the harmonic model, and each may overstate the pressure two to four times.", "rev-vdW-DF2": 129.5, "r²SCAN-D4": 122.8, "r²SCAN+rVV10": 147.9}], "agreement": {"margin": 2.0, "all methods": {"on_each_member's_sign": {"agree": 5, "disagree": 0}, "on_each_pair's_order": {"agree": 4, "disagree": 0, "too_close_to_tell": 6}}, "r²SCAN-D4 against rev-vdW-DF2": {"on_each_member's_sign": {"agree": 5, "disagree": 0}, "on_each_pair's_order": {"agree": 7, "disagree": 0, "too_close_to_tell": 3}, "mean_difference": -6.66, "mean_absolute_difference_as_percent_of_the_mean_size": 5.2, "mean_absolute_difference_in_changes_between_members_as_percent_of_their_mean_size": 26.5}, "r²SCAN+rVV10 against rev-vdW-DF2": {"on_each_member's_sign": {"agree": 5, "disagree": 0}, "on_each_pair's_order": {"agree": 7, "disagree": 0, "too_close_to_tell": 3}, "mean_difference": 20.3, "mean_absolute_difference_as_percent_of_the_mean_size": 15.9, "mean_absolute_difference_in_changes_between_members_as_percent_of_their_mean_size": 38.2}, "PBE0-D4 against rev-vdW-DF2": {"on_each_member's_sign": {"agree": 4, "disagree": 0}, "on_each_pair's_order": {"agree": 3, "disagree": 0, "too_close_to_tell": 3}, "mean_difference": -24.1, "mean_absolute_difference_as_percent_of_the_mean_size": 19.0, "mean_absolute_difference_in_changes_between_members_as_percent_of_their_mean_size": 57.6}}}, {"quantity": "the temperature at which the crystal's vapour pressure is 133 Pa, in K", "methods_and_checks": ["Plane-wave PAW DFT in VASP 6.6.1, at 520 eV, without spin–orbit coupling. rev-vdW-DF2 relaxed the crystal, with its cell and in its starting symmetry unless a mode at Γ proved clearly unstable, and the free molecule. r²SCAN-D4, r²SCAN+rVV10 and, in all but the dearest crystals, PBE0-D4 are single points on those structures. The compound is taken to stay this crystal and to evaporate whole: melting, other crystal forms, the loss of a ligand and decomposition weren't calculated, so a value doesn't show that it can be sublimed. Every method shares rev-vdW-DF2's harmonic vibrations. The crystal has no thermal expansion or disorder, which overstates the entropy of sublimation and the pressure. The gas is ideal, with one conformer and any mirror image. Above its melting point the real pressure is the liquid's, which is lower. In a check against measurements, rev-vdW-DF2 met our marks for enthalpies and temperatures, but missed our mark for changes between like compounds. They're mostly halides, carbonyls, cyclopentadienyls and β-diketonates, with no amide or alkoxide. Some vibrations, single points and gases' shapes were redone after its first scores. On 69 measured crystals the enthalpy's mean error was 13% in rev-vdW-DF2, 13% in r²SCAN-D4, 19% in r²SCAN+rVV10 and 11% in PBE0-D4, with biases of +8%, +3%, +17% and +3%. Part of that is the measurements', as two of one compound differ by 13% on average, in the 39 that have several. In rev-vdW-DF2 the change between 92 like pairs was off by 14 kJ/mol (81% of its mean size), with the right sign in 40 of the 53 changes of 10 kJ/mol or more. On 29, the kelvins at which a measured pressure is reached were off by 8%, 12%, 8% and 12%, in that order of methods, and the pressures by a mean 1.0, 1.6, 1.0 and 1.7 powers of ten. For the 16 metal-organics, hypothetical packings included, log10 of the calculated pressure over the measured one averaged +1.2, +1.9, +0.1 and +2.4, and 9 M(acac)3's entropies of sublimation were 12 to 20% too high, which r²SCAN+rVV10's high enthalpies offset. Hypothetical packings were off by 24% in 25 enthalpies and 15% in 6 temperatures, in rev-vdW-DF2. The worst temperature, ZrBr4's, was off by -44%."], "members": [{"member": "Mg(tmeda)(hfac)2 in C2/c, COD 4000640", "note": "Free Mg(tmeda)(hfac)2 has 1 mode under 15 cm⁻¹ in size. Unless it's only a group's turning, such a mode swings too far in the harmonic model, and each may overstate the pressure two to four times.", "rev-vdW-DF2": 367.0, "r²SCAN-D4": 345.0, "r²SCAN+rVV10": 426.0, "PBE0-D4": 298.0}, {"member": "Fe(tmeda)(hfac)2 in C2/c, COD 2007665", "note": "Free Fe(tmeda)(hfac)2 has 2 modes under 15 cm⁻¹ in size. Unless it's only a group's turning, such a mode swings too far in the harmonic model, and each may overstate the pressure two to four times.", "rev-vdW-DF2": 372.0, "r²SCAN-D4": 357.0, "r²SCAN+rVV10": 439.0, "PBE0-D4": 303.0}, {"member": "Cu(tmeda)(hfac)2 in Fdd2, COD 7201054", "note": "The crystal has no energy in PBE0-D4, whose run failed. Free Cu(tmeda)(hfac)2 has 2 modes under 15 cm⁻¹ in size. Unless it's only a group's turning, such a mode swings too far in the harmonic model, and each may overstate the pressure two to four times.", "rev-vdW-DF2": 403.0, "r²SCAN-D4": 381.0, "r²SCAN+rVV10": 465.0}], "agreement": {"margin": 5.0, "all methods": {"on_each_member's_sign": {"agree": 3, "disagree": 0}, "on_each_pair's_order": {"agree": 2, "disagree": 0, "too_close_to_tell": 1}}, "r²SCAN-D4 against rev-vdW-DF2": {"on_each_member's_sign": {"agree": 3, "disagree": 0}, "on_each_pair's_order": {"agree": 2, "disagree": 0, "too_close_to_tell": 1}, "mean_difference": -19.7, "mean_absolute_difference_as_percent_of_the_mean_size": 5.2, "mean_absolute_difference_in_changes_between_members_as_percent_of_their_mean_size": 19.4}, "r²SCAN+rVV10 against rev-vdW-DF2": {"on_each_member's_sign": {"agree": 3, "disagree": 0}, "on_each_pair's_order": {"agree": 2, "disagree": 0, "too_close_to_tell": 1}, "mean_difference": 62.7, "mean_absolute_difference_as_percent_of_the_mean_size": 16.5, "mean_absolute_difference_in_changes_between_members_as_percent_of_their_mean_size": 22.2}, "PBE0-D4 against rev-vdW-DF2": {"on_each_member's_sign": {"agree": 2, "disagree": 0}, "on_each_pair's_order": {"agree": 0, "disagree": 0, "too_close_to_tell": 1}, "mean_difference": -69.0, "mean_absolute_difference_as_percent_of_the_mean_size": 18.7, "mean_absolute_difference_in_changes_between_members_as_percent_of_their_mean_size": null}}}]}